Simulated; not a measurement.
{"formula": "La2PdGe3", "space_group": "Pmm2", "property": "plasma frequency and Fermi velocity", "method": {"name": "r²SCAN", "program": "The DFT code and BoltzTraP2 26.3.1", "known_error": "In our tests on 28 metals, its plasma frequencies missed the measured ones by 13% in the median and were mostly too high, most of all in the magnets Fe and FeSn, at 1.7 and 2.6 times the measured."}, "notes": ["BoltzTraP2 interpolated the bands from 252 irreducible k-points. The sums over the Fermi surface are at 300 K, without spin–orbit coupling. The plasma frequency is Drude's, unscreened. All electrons are taken to have one mean free path λ, which isn't calculated. Correlations that make electrons heavier are left out."], "values": {"plasma_frequency_eV": 2.86, "rms_fermi_velocity_1e5_m_per_s": 4.82, "resistivity_times_mean_free_path_1e-16_ohm_m2": 30.9, "lowest_plasma_frequency_eV": 2.34, "highest_plasma_frequency_eV": 3.28, "resistivity_times_mean_free_path_along_best_axis_1e-16_ohm_m2": 26.3, "resistivity_times_mean_free_path_along_worst_axis_1e-16_ohm_m2": 44.9}, "structure": {"cell": {"a": 4.29, "b": 4.42, "c": 7.366}, "sites": [["La", "1a", 0, 0, 0], ["La", "1b", 0, 0.5, 0.5016], ["Pd", "1c", 0.5, 0, 0.3292], ["Ge", "1c", 0.5, 0, 0.6642], ["Ge", "1d", 0.5, 0.5, 0.1738], ["Ge", "1d", 0.5, 0.5, 0.8345]], "relaxed_in": "r²SCAN", "starting_structure": "a guess, made by putting other elements into another crystal's structure, and relaxing or resizing it with learned potentials"}, "ground_state": {"method": "r²SCAN", "program": "dft", "energy_above_hull_meV_per_atom": 27, "magnetic_order": "none"}, "notes_on_the_results": {"notes": ["The plasma frequency is 3.28 eV along b, 2.89 along a and 2.34 along c, with a root mean square of 2.86. On their own k-mesh, these sums have 0.31 states per eV and atom at the Fermi level.", "The resistivity times λ is 26.3 × 10⁻¹⁶ Ω m² along b, 27.1 along a and 44.9 along c, with a harmonic mean of 30.9.", "The remaining notes are on the crystal's structure and ground state.", "The crystal lies 27 meV per atom above another structure of this formula, one from Alexandria in space group Fmmm."]}, "run_times": {"this_property": ["r²SCAN single point with band energies (6 atoms, 336 k-points, bands at 105 k-points): 38 s on 4 vCPUs (Intel Xeon).", "r²SCAN single point with band energies, 2 runs (6 atoms, 336 k-points): 16 s (bands at 252 k-points) and 24 s (bands at 320 k-points) on 16 vCPUs (Intel Xeon).", "BoltzTraP2, band interpolation and Boltzmann transport, 2 runs (6 atoms, 4 bands): 3 s (105 irreducible k-points) and 3 s (252 irreducible k-points) on 4 vCPUs (AMD EPYC).", "Together these used 14 vCPU-minutes."]}}